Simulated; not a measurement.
{"formula": "CoCrO4", "space_group": "I4_1md", "property": "optical response and colour of a metal", "method": {"name": "r²SCAN+U (U = 2.3 eV on Co and 1 eV on Cr)", "program": "dft", "known_error": "In our tests on 21 metals, its reflectance near 633 nm missed the measured one by 4 percentage points in the median, but by 19 to 28 in copper, TiN and AuAl₂, and in an earlier test by 38 in VN."}, "notes": ["The spectrum is that of independent particles, without local fields or spin–orbit coupling. The free electrons' damping isn't calculated, but taken as 0.1 eV. The transitions between bands are smeared by 0.1 eV, and their lifetimes, which would smooth peaks and dips, are left out.", "A reflectance is a flat surface's at normal incidence, and the colour is that of its mirror reflection in daylight. They and ε are means over polarisations. The film is free-standing and has that mean ε, and the sunlight is AM1.5G. The sphere is far smaller than the wavelength, and a value for a range is a mean over photon energy. The dip is the lowest clear local minimum from 390 to 750 nm, and its place is only rough.", "These are the figures of the magnetic order that is given, and can change much with that order. The plasma energy and colour can be far off if the moments are false.", "The lowest plasmon is taken as the first energy at which ε₁ rises through zero with an ε₂ under 2, or under 5 if that zero is sharp. The strongest peak of energy loss can lie far higher. Over 8 eV ε₁ often grazes zero, so the plasmon can be many eV wide, and another zero could have counted. Its energy hasn't been tested against measurement.", "The remaining notes are on the crystal's structure and ground state.", "r²SCAN+U can choose the wrong magnetic order, or give one to a crystal that really has none."], "caution": "The crystal's structure or ground state is in some doubt; see the notes after the results.", "values": {"unscreened_plasma_energy_of_free_electrons_eV": 1.58, "polarisation_of_plasmon_and_onset": "none, as they are those of the mean ε", "lowest_plasmon_eV": 10.26, "interband_onset_eV": null, "reflectance_percent": {"450 nm": 26, "550 nm": 19, "633 nm": 17, "650 nm": 19}, "permittivity_at_633_nm": {"ε1": 2.7, "ε2": 3.4}, "dip_in_reflectance": {"wavelength_nm": 600, "reflectance_percent": 16}, "interband_ε2": {"0.5 eV": 23, "0.75 eV": 21, "1 eV": 18, "1.25 eV": 9.9, "1.5 eV": 6.8, "2 eV": 3.1, "3 eV": 6.1, "5 eV": 7.8}, "colour_CIELAB": {"L*": 51, "a*": -2, "b*": -11, "C*": 11}, "sunlight_absorbed_by_an_opaque_piece_percent": 67, "daylight_through_a_10_nm_film_percent": 71, "width_of_hyperbolic_range_eV": 0.0, "absorption_of_a_small_sphere_in_water_um2_per_um3": {"400 to 700 nm": 10, "700 to 1350 nm": 13}, "mean_interband_ε2_from_800_to_2500_nm": 15}, "structure": {"cell": {"a": 6.144, "c": 5.728}, "sites": [["Co", "4a", 0, 0, 0], ["Cr", "4a", 0, 0, 0.5008], ["O", "8b", 0, 0.3031, -0.0007], ["O", "8b", 0, 0.3043, 0.498]], "relaxed_in": "r²SCAN+U (U = 2.3 eV on Co and 1 eV on Cr)", "starting_structure": "a calculated one from the Alexandria database"}, "ground_state": {"method": "r²SCAN+U", "program": "dft", "energy_above_hull_meV_per_atom": 109, "magnetic_order": "ferromagnetic"}, "notes_on_the_results": {"notes": ["The mean ε₁ first rises through zero at 0.45 eV, but with an ε₂ of 28 that is too damped to count as a plasmon. The lowest zero that is sharp, or has little loss, is the plasmon at 10.26 eV.", "Up to 8 eV, the mean ε₂ of the transitions between bands has a local peak of 9.1 at 5.9 eV. It is already over 1 at 0.3 eV, the lowest energy that is looked at, so no onset is given. A clear window, in which it stays under 1 just above the plasmon, is looked for only where the plasmon lies under 5 eV.", "At 633 nm, depending on the polarisation, it reflects 20% across c and 12% along c, a contrast of 8 points.", "Between 0.5 and 5 eV, a small sphere of it in water absorbs with its most prominent peak at 1.73 eV, where its cross-section for each volume is 19 μm² per μm³ and ε is 0.28 + 4.0i for the polarisation that absorbs most. By 5 eV that cross-section has risen further, to 44. The sphere's plasmon needs ε₁ near −3.5 and a small ε₂.", "From 1.33 eV to 1.69 eV, ε₁ is negative for one polarisation and positive for another, and that is the widest of several such stretches. But to count as hyperbolic it has to be larger in size than ε₂ in both, and no such range is 0.05 eV wide. Within that stretch it comes nearest at 1.52 eV, where ε is 2.7 + 6.6i across c and −1.0 + 7.4i along c.", "The remaining notes are on the crystal's structure and ground state.", "The crystal lies 109 meV per atom above another structure of this formula, a measured one (COD 1008104) in space group Cmcm.", "The crystal comes out as a metal with its U, which suits insulators: a U favours moments, and an order of charges or orbitals that would open a gap can be missed."]}, "run_times": {"this_property": ["r²SCAN+U single point with independent-particle optics (12 atoms, 768 k-points, 384-point k-mesh for the optics, 117 bands, k·p interpolation between the k-points, spin-polarised): 52 s on 16 vCPUs (Intel Xeon)."]}}